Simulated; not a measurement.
{"formula": "Sr2ScSbO6", "space_group": "I4/m", "property": "Bader charges", "method": {"name": "r²SCAN, with Bader's analysis of the density", "program": "our DFT code", "known_error": "In our tests on over 100 crystals, our DFT code's and VASP's mean charges of an element differed by 0.01 e in the median, and by about 0.3 e at most, in perchlorates, where our DFT code's match a calculation with all the electrons."}, "notes": ["A Bader charge is not an oxidation state: in a salt it's usually smaller, and in an alloy it also counts how the atoms share the space.", "Our own script averages the atoms' charges, and gives any maximum of the density on a bond between two like atoms of a non-metal or metalloid to those atoms.", "The values leave out spin–orbit coupling.", "The remaining notes are on the crystal's structure and ground state.", "The gap in r²SCAN is typically 20 to 30% too narrow, by our tests."], "structure": {"cell": {"a": 5.662, "c": 8.126}, "sites": [["Sr", "4d", 0, 0.5, 0.25], ["Sc", "2a", 0, 0, 0], ["Sb", "2b", 0, 0, 0.5], ["O", "4e", 0, 0, 0.2562], ["O", "8h", 0.2138, 0.2997, 0]], "relaxed_in": "r²SCAN", "starting_structure": "a calculated one from the Open Quantum Materials Database"}, "values": {"mean_charges_e": {"Sr": 1.63, "Sc": 2.11, "Sb": 3.07, "O": -1.41}, "mean_basin_volumes_Å3": {"Sr": 16.2, "Sc": 8.1, "Sb": 8.5, "O": 13.5}}, "ground_state": {"method": "r²SCAN", "program": "our DFT code", "energy_above_hull_meV_per_atom": 0, "magnetic_order": "none"}, "run_times": {"this_property": ["Our DFT code, r²SCAN single point with Bader charges (10 atoms, 300 k-points): 11 s on 4 vCPUs (AMD EPYC)."]}}